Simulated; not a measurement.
{"formula": "MoFeIr2", "space_group": "I4/mmm", "property": "Mössbauer parameters", "of": {"nucleus": "193Ir"}, "method": {"name": "r²SCAN", "program": "dft", "known_error": "These runs use the DFT code's usual PAW data, as the ground state did."}, "notes": ["The hyperfine field rests on the calculated magnetic order, leaves out its orbital and dipolar parts, which can be as large, and isn't given as a value. It has hardly been tested at this nucleus, and may be several times off.", "Spin–orbit coupling is left out, which can move the gradients at and beside Ir. In our tests it moved some heavy elements' by next to nothing, and Bi's in Bi₂Se₃ by over half.", "The gradients are those of the magnetic state, whose order, uneven filling of the orbitals or slight distortion can give a site a gradient or an asymmetry that the structure's symmetry forbids.", "The remaining notes are on the crystal's structure and ground state.", "r²SCAN puts the magnetic metals Cr, Fe and Co too low in energy beside many of their compounds, so one that has been made can seem unstable, most of all where that element is among its competing phases.", "r²SCAN can give a metal moments that are too large, or that the real one lacks, and can choose the wrong order."], "structure": {"cell": {"a": 3.868, "c": 7.5}, "sites": [["Mo", "2a", 0, 0, 0], ["Fe", "2b", 0, 0, 0.5], ["Ir", "4d", 0, 0.5, 0.25]], "relaxed_in": "r²SCAN", "starting_structure": "a calculated one from the Alexandria database"}, "values": {"sites": {"Ir": {"isomer_shift_mm_per_s": 0.91, "quadrupole_splitting_mm_per_s": 0.69, "Vzz_1e21_V_per_m2": 4.47, "asymmetry": 0, "Vzz_axis": "along c", "contact_hyperfine_field_T": null}}}, "ground_state": {"method": "r²SCAN", "program": "dft", "energy_above_hull_meV_per_atom": 57, "magnetic_order": "ferromagnetic"}, "notes_on_the_results": {"notes": ["The parameters are for atoms at rest. Velocities are for the γ ray of 73 keV. The splitting has the sign of eQVzz, for the ground level's tabulated quadrupole moment Q of +751 mb (Stone, IAEA, INDC(NDS)-0833, 2021).", "At Ir the calculation gives a contact hyperfine field of −24.2 T, counted as positive along the crystal's net spin moment.", "By Löwdin's projections in the DFT code, Ir's d orbitals hold 7.94 electrons, and dxy + dx²−y² − (dxz + dyz)/2 − dz² is −0.04, with z along the axis of Vzz. These counts move charge from anions to cations, so they compare only between sites with like neighbours, and to about 0.03 electron. A positive imbalance makes Vzz more positive, but uneven p orbitals, which aren't counted, often outweigh it.", "The isomer shift is against Ir metal, from the density at the nucleus by a straight line that is fitted to the measured shifts of 7 sites. So few sites make the known error itself unsure, and five of them are complex ions, which we calculated in salts of our own choice."]}, "run_times": {"this_property": ["r²SCAN single point with electric field gradients (4 atoms, 18,000 k-points, spin-polarised): 2.1 min on 16 vCPUs (Intel Xeon).", "r²SCAN single point with electric field gradients on a coarser k-mesh as a check (4 atoms, 6,615 k-points, spin-polarised): 70 s on 4 vCPUs (Intel Xeon).", "r²SCAN single point (4 atoms, 3,888 k-points, spin-polarised): 70 s on 4 vCPUs (AMD EPYC).", "Together these used 43 vCPU-minutes."]}}